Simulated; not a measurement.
{"formula": "MgNH", "space_group": "P6/m", "property": "point defect", "of": {"defect": "Cu on Mg's site", "site_is_one_of": [["Mg", "6j", 0.0709, 0.4269, 0], ["Mg", "6k", 0.1342, 0.7181, 0.5]]}, "method": {"name": "r²SCAN supercell at one k-point, searched from several starting structures in PBEsol, corrected for its size, and set against HSE06's band edges", "program": "VASP 6.6.1, with our DFT code for the band edges and the permittivity, and pydefect 0.10.1 for the correction", "known_error": "Twenty-nine levels of Ti to Cu, nearly all in tetrahedral semiconductors, were 0.2 eV from measured ones on average, but both in gaps of over 3.5 eV were 0.8 too high; formation energies were 0.5 eV off for Schottky and Frenkel pairs, nearly all in halides, and a like calculation of neutral oxygen vacancies was 0.8 eV off."}, "notes": ["Charges from +3 to −3 were calculated, in a supercell of 108 atoms whose images lie 11.0 Å apart. There, at one mean-value k-point, away from Γ, VASP relaxed 28 defect structures with PBEsol, and then, with r²SCAN, the best at each charge that the defect held. A relaxation stops, often at its first step in the second functional, once it is predicted to gain under 4 meV more in the first or 8 meV in the second, and that gain is counted. One that runs out of steps may have up to 50 meV left. The size correction (after Kumagai and Oba) uses a static permittivity of 5.3 to 7.4 by axis.", "Each charge's spin was chosen at a k-point that splits degenerate levels, and in PBEsol unless another came close there, so a higher one may be the true one. Only the nearest neighbours are listed, so longer bonds may be left out.", "The remaining notes are on the crystal's structure and ground state.", "A real form can lie above another if it is made at high pressure or temperature. DFT can also misrank two forms, as r²SCAN puts rutile above anatase, and hcp Co above bcc.", "The gap in r²SCAN is typically 20 to 30% too narrow, by our tests."], "caution": "Some of these results are doubtful; see the notes after them.", "structure": {"cell": {"a": 11.551, "c": 3.683}, "sites": [["Mg", "6j", 0.0709, 0.4269, 0], ["Mg", "6k", 0.1342, 0.7181, 0.5], ["N", "6j", 0.1376, 0.632, 0], ["N", "6k", 0.0756, 0.3459, 0.5], ["H", "6j", 0.2377, 0.6649, 0], ["H", "6k", 0.0571, 0.2493, 0.5]], "relaxed_in": "r²SCAN", "starting_structure": "a measured one from the Crystallography Open Database"}, "values": {"stable_charges": null, "transition_levels": null, "formation_energy_with_fermi_level_at_valence_band_top_eV": null, "formation_energy_with_fermi_level_in_mid_gap_eV": null}, "ground_state": {"method": "r²SCAN", "program": "our DFT code", "energy_above_hull_meV_per_atom": 6, "magnetic_order": "none"}, "notes_on_the_results": {"notes": ["The band edges are HSE06's, by our DFT code, 3.5 eV apart. Aligned by the mean electrostatic potential, HSE06's valence-band top lies 0.62 eV below r²SCAN's, and its conduction-band bottom 0.13 eV above r²SCAN's, whose gap is 2.76 eV with the supercell's settings. Unless it is said below, a deep level stays put while those edges move, so its depth changes by that edge's shift.", "The defect's levels aren't settled, since at a charge of 0 a run didn't finish or didn't settle.", "The study goes on without counting those runs of the defect, so none of the numbers below is settled. As the Fermi level rises through the gap, the defect's charge goes from +1 to 0, then −1. (+1/0) lies 0.83 eV above the valence-band top and 2.68 eV below the conduction-band bottom. (0/−1) lies 2.38 eV above the valence-band top and 1.13 eV below the conduction-band bottom. A missing state could only deepen the acceptor level.", "At a charge of −1, it has 2 N at 1.89 to 1.93 Å and 4 H at 2.19 to 2.56 Å, where Mg had 4 N at 2.10 to 2.15 Å and 4 H at 2.33 to 2.44 Å (of which 2 N are now 2.69 to 2.94 Å away), and lies 0.8 Å off the site, and one H atom has moved 0.9 Å towards the defect's site. At a charge of 0, with one unpaired electron and 60% of the atoms' spin on one Cu, it has 3 N at 1.97 to 2.09 Å and 3 H at 2.33 to 2.43 Å, where Mg had 4 N at 2.10 to 2.15 Å and 4 H at 2.33 to 2.44 Å (of which 1 N is now 2.54 Å away and 1 H is now 2.64 Å away), and lies 0.4 Å off the site. At a charge of +1, with two unpaired electrons and 44% of the atoms' spin on one Cu, it has 4 N at 1.98 to 2.12 Å and 4 H at 2.23 to 2.37 Å, where Mg had 4 N at 2.10 to 2.15 Å and 4 H at 2.33 to 2.44 Å.", "Formation energy, not settled: 2.76 eV with the Fermi level in mid-gap (1.93 eV at the valence-band top and 1.63 eV at the conduction-band bottom), with chemical potentials, counted from the elements at 0 K, of 0.00 eV for Cu and −0.85 eV for Mg, in equilibrium with elemental Cu, N₂ gas at 1000 K and 1 bar and solid Mg₃N₂ from the Materials Project. By these energies the crystal can't form from H₂ and N₂ at 1000 K and 1 bar (−0.71 eV for H and −1.03 eV for N), so the growth that needs the least of those gases is taken, whether or not it is the best.", "At a charge of −1 the defect can capture a hole from the valence-band top, which frees 2.38 eV. Its luminescence isn't settled, since its levels aren't, so these numbers are only for information. The atoms then move, by 8.3 amu^½ Å in mass-weighted distance, and give 1.47 eV to phonons, so the emission peaks at 0.91 eV. Of that relaxation, 0.29 eV is the correction for the cell's size, mostly for the ions' polarisation beyond it. The motion and its forces are only those within the cell. By the forces that set off that motion, the phonons' mean energy is 31 meV, and so the Huang–Rhys factor is 47. That makes the band 0.50 eV wide at half its height in the cold, and 0.69 eV at 300 K. The two states' parabolas cross 0.14 eV up, which is the classical barrier to capture without light. Any error in HSE06's gap passes into these energies.", "At a charge of 0 at least one starting structure didn't settle, or rearranged the whole cell, and is left out. It didn't settle on every site, so a lower one may have been missed. Where Cu has a partly filled d or f shell, its levels are less sure, since r²SCAN misplaces such a shell. The spin isn't settled, since with no unpaired electrons the charge of +1 lies only about 0.05 eV higher than with two.", "The remaining notes are on the crystal's structure and ground state.", "The crystal lies 6 meV per atom above another structure of this formula, one from our own calculations in space group Pnma."]}, "run_times": {"this_property": ["Our DFT code, r²SCAN single point (36 atoms, 24 k-points): 11 s on 4 vCPUs (Intel Xeon).", "Our DFT code, HSE06 single point with band energies (36 atoms, 24 k-points, bands at 4 k-points): 2.4 min on 16 vCPUs (Intel Xeon).", "Our DFT code, r²SCAN single point with band energies (36 atoms, 72 k-points, bands at 4 k-points): 7 s on 16 vCPUs (AMD EPYC).", "Our DFT code, r²SCAN DFPT Γ-point phonons, permittivity and Born charges with their ground state (36 atoms, 72 k-points, further k-points of its own for the field's response): 1.7 min on 16 vCPUs (AMD EPYC).", "pydefect, finite-size charge corrections, 33 runs: 2 to 4 s each on 4 vCPUs (AMD EPYC), summing to 87 s.", "Its runs, timed or not, include those on the perfect crystal, and any on an element, but not those behind its hull of competing phases."]}}